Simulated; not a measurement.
{"material": "amorphous Sb₃₄Ge₃₂Te₃₄", "nominal_atomic_percent": {"Ge": 32.0, "Sb": 34.0, "Te": 34.0}, "how_its_cells_were_made": "A learned potential (a NEP) cooled 6 melts of about 100 atoms (starting temperature 1200 K) at 0.7 K/ps, under 0.3 GPa, and another, PET-MAD, annealed them. VASP, in r²SCAN+rVV10 without spin, then relaxed each glass's atoms and volume at 0 K. The melts were cooled under a load, which was chosen to bring six trial glasses near their measured densities. So fast a quench leaves more disorder than a real glass has, and the composition may really crystallise or unmix.", "cell": "Number 4 of 6. One cell's values scatter about the glass's.", "atoms_in_the_cell": {"Ge": 32, "Sb": 34, "Te": 34}, "structure": {"method": "A learned potential's quench, last relaxed in r²SCAN+rVV10 by our DFT code.", "cubic_cell_side_angstrom": 14.58, "positions_angstrom": {"Ge": [[7.97, 9.23, 2.35], [14.47, 12.23, 14.18], [9.2, 14.55, 12.34], [1.53, 6.45, 7.77], [5.1, 2.26, 4.56], [3.14, 3.77, 13.98], [0.58, 4.82, 11.18], [0.37, 1.28, 10.39], [11.55, 4.76, 5.46], [6.21, 12.15, 12.78], [12.18, 0.88, 0.4], [3.43, 13.32, 7.12], [8.59, 7.75, 8.13], [12.22, 13.03, 0.15], [8.17, 5.25, 3.38], [10.75, 6.9, 12.61], [11.7, 1.66, 2.75], [4.5, 5.37, 10.32], [7.33, 2.82, 13.59], [12.61, 7.28, 8.62], [10.24, 10.25, 2.79], [5.43, 9.12, 10.64], [9.12, 4.25, 5.51], [2.47, 12.24, 11.01], [9.46, 8.28, 5.92], [10.73, 1.77, 13.16], [8.84, 1.84, 6.05], [5.8, 10.28, 5.52], [6.35, 3.61, 2.83], [8.41, 5.3, 7.67], [11.82, 12.2, 2.45], [11.55, 7.22, 5.09]], "Sb": [[1.16, 1.72, 6.65], [13.42, 4.47, 0.94], [8.15, 1.85, 1.92], [11.77, 12.76, 10.88], [8.5, 12.56, 1.39], [10.06, 1.59, 8.56], [3.63, 14.49, 13.77], [6.31, 1.94, 6.94], [0.42, 8.46, 2.06], [5.23, 7.91, 14.17], [3.04, 9.59, 2.6], [0.39, 6.5, 4.15], [10.87, 11.09, 8.7], [4.43, 10.78, 14.33], [10.5, 8.44, 9.89], [14.3, 9.7, 13.24], [1.72, 13.78, 5.15], [14.48, 12.39, 7.02], [11.31, 14.11, 4.3], [0.61, 0.82, 2.3], [7.14, 14.37, 14.13], [7.77, 0.66, 10.12], [1.37, 12.63, 1.79], [0.99, 14.03, 12.5], [9.71, 4.21, 13.8], [10.25, 11.96, 13.21], [8.47, 14.36, 3.91], [9.7, 4.2, 9.78], [10.24, 3.88, 2.08], [6.6, 9.55, 8.14], [3.27, 1.58, 1.6], [8.12, 11.85, 9.05], [14.47, 1.99, 14.27], [3.03, 6.47, 5.32]], "Te": [[2.73, 3.37, 4.78], [7.93, 10.49, 11.56], [2.75, 6.01, 12.48], [3.87, 7.53, 8.78], [7.32, 7.63, 4.5], [1.39, 5.57, 1.59], [13.44, 8.53, 6.42], [5.66, 4.58, 0.32], [3.99, 2.11, 12.07], [2.0, 4.06, 8.86], [7.12, 3.37, 10.91], [4.66, 14.48, 3.45], [2.21, 11.36, 8.49], [6.7, 6.85, 11.3], [2.66, 9.87, 12.11], [0.08, 7.36, 10.26], [4.96, 13.03, 10.63], [13.36, 3.08, 4.36], [12.66, 2.48, 11.44], [13.31, 6.15, 13.26], [6.23, 11.25, 2.38], [8.0, 7.99, 0.07], [13.53, 0.03, 8.45], [11.39, 9.32, 13.95], [4.47, 7.19, 2.33], [5.86, 4.71, 7.44], [11.48, 7.82, 2.6], [5.89, 12.9, 6.42], [9.6, 10.82, 5.31], [12.45, 4.72, 7.95], [14.09, 11.19, 3.43], [13.78, 10.76, 10.66], [3.04, 9.53, 5.46], [3.13, 0.91, 8.56]]}}, "density": {"method": "The volume that VASP's r²SCAN+rVV10 gave after the learned potential's quench.", "known_error": "It was about 4% under the measured density in 32 chalcogenide glasses and films.", "g_per_cm3": 5.79}, "thermal_conductivity": {"method": "Calculated by the harmonic theory of Allen and Feldman, in r²SCAN+rVV10 without spin, by our plane-wave PAW DFT code. That relaxed the cell's atoms again at its volume, to 0.003 eV/Å, and found its force constants by perturbation theory, at 300 eV and Γ. They were interpolated to 4×4×4 wavevectors. The long-ranged forces of the Born charges are left out in this cell, where the filled and empty levels at that k-point, which may be a defect's, lie within 0.5 eV, and the levels there are smeared by 0.05 eV. A mode's diffusivity sums its couplings to the others by the heat flux, and we gave that sum's delta function a Gaussian's standard deviation of 0.31 meV, which is four spacings of the lower half of the modes. The modes have Bose–Einstein statistics, and the structure is frozen at every temperature. Anharmonicity, the long free paths of sound waves, any electrons' heat and a film's interfaces are left out.", "known_error": "It usually reads low, and it failed its check on changes. For about 35 chalcogenide glasses and films at room temperature, it gave a median of about 0.75 of the measured value, and 0.6 to 1.15 for eight in ten. Most bulk selenides read about 0.7, as did Ge₂Sb₂Te₅, the best-measured film, while one laboratory's films and two Te-rich glasses mostly read high. It followed the changes among bulk Ge–Ga–Se glasses, but among like tellurides it did worse than assuming none. Other temperatures are unchecked, and many such glasses soften or crystallise below 600 K.", "at_300_k_w_per_m_k": 0.164, "along_x_y_and_z_at_300_k_w_per_m_k": [0.156, 0.16, 0.177], "by_temperature_w_per_m_k": {"100 K": 0.154, "150 K": 0.16, "200 K": 0.163, "250 K": 0.164, "300 K": 0.164, "400 K": 0.165, "500 K": 0.165, "600 K": 0.165}}, "run_times": ["r²SCAN+rVV10 relaxation, perturbation theory and Allen–Feldman sums in our DFT code (100 atoms): 931 s on 16 vCPUs (AMD EPYC)."]}